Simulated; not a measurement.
{"formula": "Sc3Co2Ga", "space_group": "P4/mmm", "property": "magnetic ground state among collinear orders", "method": {"name": "r²SCAN", "program": "dft", "known_error": "On metals of V to Ni other than oxides and halides in our tests, it told rightly whether a magnet has a net moment or is an antiferromagnet in 82 of 96, made strong magnets' net moments 14% too large on average, and gave moments to 13 of 22 that have no magnetic order. Its competing phases and elements may have used any of our builds. Put on one zero, their energies agreed within 0.13 meV per atom in nine of ten, but about one magnetic run in fifty ended in another state."}, "notes": ["The moments are spins alone, and a site's is that within a sphere whose radius is about 0.4 of its atom's shortest bond.", "A label such as Sc1 counts that element's sites, in the structure's order.", "Plain r²SCAN's moments in the antiferromagnetic metals that we tested were about right where the measured ones are large, but 1 to 2 μB too high where those are about 2 μB or less. Plain r²SCAN also gives moments, small or large, to many metals that have no magnetic order."], "caution": "Some of these results are doubtful; see the notes after them.", "structure": {"cell": {"a": 3.215, "c": 9.69}, "sites": [["Sc", "1a", 0, 0, 0], ["Sc", "2g", 0, 0, 0.3164], ["Co", "2h", 0.5, 0.5, 0.1659], ["Ga", "1d", 0.5, 0.5, 0.5]], "relaxed_in": "r²SCAN", "starting_structure": "a calculated one from the Alexandria database"}, "values": {"magnetic_order": "antiferromagnetic", "kind_of_order_is_decided_in_this_method": true, "net_moment_μB_per_formula_unit": 0.0, "site_moments_μB": {"Sc1": [0.34, -0.34], "Sc2": [0.19, -0.19], "Co": [1.35, -1.35]}, "list_of_orders": [{"order": "the ground state's order (spins opposed in none of the Co–Co pairs at 3.20 Å, none at 3.26 Å and all at 6.54 Å)", "energy_meV_per_magnetic_atom": -16.3}, {"order": "parallel spins", "energy_meV_per_magnetic_atom": 0}, {"order": "spins opposed in none of the Co–Co pairs at 3.20 Å, all at 3.26 Å and all at 6.54 Å", "energy_meV_per_magnetic_atom": 43}, {"order": "spins opposed in none of the Co–Co pairs at 3.20 Å, all at 3.26 Å and none at 6.54 Å", "energy_meV_per_magnetic_atom": 47}, {"order": "spins opposed in all of the Co–Co pairs at 3.20 Å, none at 3.26 Å and all at 6.54 Å", "energy_meV_per_magnetic_atom": 147}]}, "ground_state": {"method": "r²SCAN", "program": "dft", "energy_above_hull_meV_per_atom": 0}, "notes_on_the_results": {"notes": ["By their coarse meshes of k-points, the list's energies can be several meV off.", "Spins are parallel out to 6.43 Å, and opposed in all of the Co–Co pairs at 6.47 Å and in none at 7.19 Å. The spins form (001) layers 3.2 to 6.5 Å apart, two up and two down.", "This is the lowest state found from 14 collinear starts. The list's distances and energies, per Co, are from rougher runs with fewer k-points, on the structure relaxed from parallel spins. With the two compared states relaxed and with the full k-points, this state lies 16.7 meV per Co below parallel spins. The list leaves out further states, from +62 up."]}}